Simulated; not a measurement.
{"formula": "KLaS2", "space_group": "R-3m", "property": "dielectric response", "method": {"name": "r²SCAN perturbation theory for the field, and r²SCAN+rVV10 finite displacements for the vibrations, at 0 K", "program": "dft", "known_error": "In our tests against measurements, in r²SCAN, electronic permittivities of main-group and closed-shell compounds were typically 4% too high (65 crystals), and static ones under 20 were 4% off (85, mostly measured at room temperature)."}, "notes": ["The indices and the reflectance, at normal incidence, hold well below the gap and above the vibrations, and the polarisability is by Clausius and Mossotti's relation. A single permittivity is a mean over directions, and the single index and the reflectance follow from the mean electronic permittivity. The principal indices are listed lowest first, and the birefringence is their spread.", "Tensors have x along a and y in the plane of a and b, and a Born tensor is that of the atom at its site's listed position, with a row for each direction of the field.", "The listed frequencies are harmonic, at Γ and transverse, with each degenerate set given once. Stability away from Γ wasn't calculated.", "The remaining notes are on the crystal's structure and ground state.", "The gap in r²SCAN+rVV10 is typically 20 to 30% too narrow, by our tests."], "structure": {"cell": {"a": 4.273, "c": 21.747}, "sites": [["K", "3a", 0, 0, 0], ["La", "3b", 0, 0, 0.5], ["S", "6c", 0, 0, 0.2374]], "relaxed_in": "r²SCAN+rVV10", "starting_structure": "a measured one from the Crystallography Open Database"}, "values": {"static_permittivity": 11.6, "electronic_permittivity": 4.39, "ionic_permittivity": 7.2, "refractive_index": 2.1, "principal_refractive_indices": [1.917, 2.18, 2.18], "birefringence": 0.262, "reflectance_below_the_gap": 0.125, "electronic_polarisability_Å3_per_formula_unit": 14.5, "static_permittivity_tensor": [[13.8, 0, 0], [0, 13.8, 0], [0, 0, 7.2]], "electronic_permittivity_tensor": [[4.75, 0, 0], [0, 4.75, 0], [0, 0, 3.68]], "born_charges_e": [{"site": "K", "mean": 1.21, "tensor": [[1.02, 0, 0], [0, 1.02, 0], [0, 0, 1.58]]}, {"site": "La", "mean": 3.63, "tensor": [[4.41, 0, 0], [0, 4.41, 0], [0, 0, 2.09]]}, {"site": "S", "mean": -2.42, "tensor": [[-2.71, 0, 0], [0, -2.71, 0], [0, 0, -1.83]]}], "infrared_active_frequencies_cm-1": [101, 159, 174, 221], "permittivity_that_each_adds": [0.11, 0.59, 5.91, 0.59], "other_optical_frequencies_cm-1": [194, 246], "highest_polar_longitudinal_frequency_cm-1": 294}, "ground_state": {"method": "r²SCAN+rVV10", "program": "dft", "energy_above_hull_meV_per_atom": 0, "magnetic_order": "none"}, "notes_on_the_results": {"notes": ["Of the 7.20 that the ions add to the mean permittivity, 5.91 comes from the vibration at 174 cm⁻¹ (kinetic energy 73% S and 19% La), 0.59 from that at 221 cm⁻¹ (64% S and 35% La) and 0.59 from that at 159 cm⁻¹ (83% K). The lowest vibration that adds 0.1 or more is at 101 cm⁻¹ (76% K and 24% La), and adds 0.11. The polar vibrations' mean frequency, weighted by what each adds and taken over inverse squares, is 172 cm⁻¹.", "The lowest optical vibration's kinetic energy is 76% K and 24% La, and the highest one's 100% S.", "The structure's symmetry forbids piezoelectricity."]}, "run_times": {"this_property": ["r²SCAN+rVV10 finite-difference Γ-point phonons with their ground state (4 atoms, 108 k-points): 10 s on 4 vCPUs (AMD EPYC).", "r²SCAN DFPT permittivity and Born charges with their ground state (4 atoms, 108 k-points, further k-points of its own for the field's response): 13 s on 4 vCPUs (AMD EPYC).", "Together these used 92 vCPU-seconds."]}}